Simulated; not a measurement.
{"formula": "La2Zn3GaGe4", "space_group": "P-4m2", "property": "orbital make-up of the electronic states", "method": {"name": "r²SCAN, with Löwdin's projections of the states", "program": "our DFT code", "known_error": "In our tests on 61 crystals, our DFT code and VASP agreed within 0.05 eV on a centre and 1 point on a share nine times in ten, but another choice of orbitals often changes a share by 10 to 60% of itself, and typically moves a centre by 0.1 eV, or by 0.3 for an early metal's d and 0.7 for a metal's p."}, "notes": ["Our DFT code projects the states on free atoms' orbitals, made orthogonal by Löwdin's method, and our own script averages over energy, so counts and shares are approximate.", "A shell's centre is the mean energy of the middle 80% of its filled states, over all its element's atoms, and its marks are the means around their 10% and 90% points. Its count includes its share of the bonds, so a formally empty shell has one too.", "In our tests against measurement (in arXiv:1505.05245 and arXiv:2007.11150), r²SCAN put the d states of Zn and Cd 1.6 to 3.2 eV too high.", "Energies are from the Fermi level, and states are counted down to −12 eV, or −17 for La 5d, Zn 3d, Ga 4s, Ga 4p, Ge 4s and Ge 4p. A shell may have gaps between its marks, so its centre is a mean and needn't be a level. Weight in a distant band can pull a mark far out, and the centre too.", "Densities of states are of both spins, and are converged to about 5%, except beside narrow peaks and in dips. Those at the Fermi level are averaged over about 0.1 eV, so beside a steep edge they take in its tail.", "The rest of the states lies in shells that aren't named, such as most elements' outer s, or in no orbital, as between the atoms. Most metals' empty p shells aren't projected on, so their neighbours' counts and shares take in part of that weight.", "The d shell of La is wide enough to take in part of the neighbours' states, so its weight in the filled states and at the Fermi level can be too high.", "The f shell of La is empty in the free atom, so its count is mixed in from other states, and its weight in the filled states and at the Fermi level depends much on the projection."], "values": {"filled_shells": {"La 5d": {"electrons_per_atom": 2.1, "centre_eV": -3.38, "lower_mark_eV": -8.9, "upper_mark_eV": -0.8}, "La 4f": {"electrons_per_atom": 0.2, "centre_eV": -1.66, "lower_mark_eV": -5.2, "upper_mark_eV": -0.2}, "Zn 3d": {"electrons_per_atom": 9.9, "centre_eV": -8.14, "lower_mark_eV": -8.4, "upper_mark_eV": -7.7}, "Ga 4s": {"electrons_per_atom": 1.2, "centre_eV": -6.79, "lower_mark_eV": -11.0, "upper_mark_eV": -1.4}, "Ga 4p": {"electrons_per_atom": 2.0, "centre_eV": -4.74, "lower_mark_eV": -10.2, "upper_mark_eV": -1.1}, "Ge 4s": {"electrons_per_atom": 1.5, "centre_eV": -8.97, "lower_mark_eV": -11.1, "upper_mark_eV": -3.6}, "Ge 4p": {"electrons_per_atom": 3.2, "centre_eV": -3.41, "lower_mark_eV": -7.2, "upper_mark_eV": -1.1}}, "states_at_the_fermi_level_per_eV_per_atom": 0.3, "mean_states_per_eV_per_atom_in_ranges_from_the_fermi_level": {"−1.5 to 0 eV": 0.28, "−0.3 to 0 eV": 0.22, "0 to 0.3 eV": 0.39, "0 to 1.5 eV": 0.87}, "shares_at_the_fermi_level_percent": {"Ge 4p": 29, "La 5d": 28, "La 4f": 10, "Ga 4p": 7, "Ge 4s": 6, "Ga 4s": 3, "Zn 3d": 1, "the rest": 16}, "states_at_the_fermi_level_per_eV_per_atom_of_its_element": {"La 5d": 0.43, "La 4f": 0.16, "Zn 3d": 0.01, "Ga 4s": 0.083, "Ga 4p": 0.22, "Ge 4s": 0.045, "Ge 4p": 0.22}}, "structure": {"cell": {"a": 4.58, "c": 9.668}, "sites": [["La", "2g", 0, 0.5, 0.2567], ["Zn", "1a", 0, 0, 0], ["Zn", "2g", 0, 0.5, 0.6208], ["Ga", "1b", 0.5, 0.5, 0], ["Ge", "1c", 0.5, 0.5, 0.5], ["Ge", "1d", 0, 0, 0.5], ["Ge", "2g", 0, 0.5, 0.8738]], "relaxed_in": "r²SCAN", "starting_structure": "a calculated one from the Alexandria database"}, "ground_state": {"method": "r²SCAN", "program": "our DFT code", "energy_above_hull_meV_per_atom": 74, "magnetic_order": "none"}, "repeats": [{"of": "the analysis of the shells", "report": ["Our own script projected VASP's r²SCAN states of our DFT code's structure on free atoms' orbitals, made orthogonal by Löwdin's method, so counts and shares are approximate.", "Filled states per atom, of the shells that this analysis covers, with their centre, and in brackets their mean energies around the 10% and the 90% mark: La 5d, 2.2 electrons at −3.43 eV (−8.95 to −0.84); La 4f, 0.3 electrons at −1.68 eV (−5.29 to −0.25); Zn 3d, 9.9 electrons at −8.15 eV (−8.46 to −7.75); Ga 4s, 1.1 electrons at −6.79 eV (−11.05 to −1.31); Ga 4p, 2.0 electrons at −4.78 eV (−10.20 to −1.11); Ge 4s, 1.5 electrons at −8.94 eV (−11.11 to −3.53); Ge 4p, 3.2 electrons at −3.41 eV (−7.20 to −1.10).", "Energies are from the Fermi level, and states are counted down to −12 eV, or −17 for La 5d, Zn 3d, Ga 4s, Ga 4p, Ge 4s and Ge 4p. A shell may have gaps between its marks, and a little weight in a distant band can pull either one far out. The d shell of La is wide enough to take in part of its neighbours' states, so its count can be too high. The f shell of La is empty in the free atom, so what is counted in it is mixed in from other states, and depends much on the projection."]}, {"of": "the analysis of the Fermi level", "report": ["Our own script projected VASP's r²SCAN states of our DFT code's structure on free atoms' orbitals, made orthogonal by Löwdin's method, so counts and shares are approximate.", "States at the Fermi level, per eV and per atom of each element: La 5d 0.423, La 4f 0.164, Zn 3d 0.009, Ga 4s 0.084, Ga 4p 0.219, Ge 4s 0.047 and Ge 4p 0.223. So the states there are 28% La 5d, 11% La 4f, 1% Zn 3d, 3% Ga 4s, 7% Ga 4p, 6% Ge 4s, 29% Ge 4p and 16% in other orbitals. The d shell of La is wide enough to take in part of its neighbours' states, so its share can be too high. The f shell of La is empty in the free atom, so its share depends much on the projection.", "All the states, of both spins, per eV and atom: 0.306 at the Fermi level. Below it they average 0.220 over 0.3 eV and 0.278 over 1.5 eV, and above it 0.390 and 0.879.", "Within 1.5 eV of the Fermi level, and averaged over about 0.1 eV, that density is highest (3.69) at the upper end of that range. It is lowest (0.21) at −0.15 eV."]}], "notes_on_the_results": {"notes": ["Within 1.5 eV of the Fermi level the density of states, per eV and atom and averaged over about 0.1 eV, is highest (3.55) at the upper end of that range. Within 1.5 eV of the Fermi level it is lowest (0.21) at −0.15 eV."]}, "run_times": {"this_property": ["Our DFT code, r²SCAN single point with density of states (10 atoms, 256 k-points, 1,372-point k-mesh for the density of states): 27 s on 16 vCPUs (AMD EPYC)."]}}